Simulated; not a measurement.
{"formula": "(UO2)2(C2O4)(OH)2·2H2O", "space_group": "P-1", "property": "Seebeck coefficient against doping and temperature", "of": {"carriers": "holes"}, "method": {"name": "Boltzmann equation at a constant relaxation time, on r²SCAN's bands with spin–orbit coupling and without rVV10", "program": "The DFT code and BoltzTraP2 26.3.1", "known_error": "In our only tests with gaps over 1 eV in r²SCAN, on three oxides and TiCoSb, whose gaps reach 2.2 eV, it fell short of all 14 measured coefficients, typically by a third."}, "notes": ["BoltzTraP2 interpolated the bands from 247 k-points that symmetry leaves distinct, and misses further points near the edges by about 1 meV.", "Each mass is that of one parabolic band with as many holes and the same conductivity or Seebeck coefficient.", "The values without an axis are for grains of all orientations side by side. In so low a symmetry the axes are the conductivity's principal ones, which are found anew at each doping and temperature.", "While one sign of carrier conducts, the coefficient depends on how the relaxation time changes with energy, and not on its length. The second set of values has scattering in proportion to the density of states, which in doped crystals missed measurements by more, nearly always falling short, and sometimes had the wrong sign.", "The highest power factor is sought among the dopings of 10¹⁷ to 10²¹ per cm³ that give the coefficient the carriers' own sign, and leave the Fermi level within 0.5 eV of the gap.", "Doping only moves the Fermi level in the static crystal's bands, which is crude at 10²¹ per cm³. Phonon drag and polarons are left out, and whether the crystal can be so doped or so heated isn't calculated.", "The remaining notes are on the crystal's structure and ground state.", "Where empty 5f levels set the gap, that in r²SCAN+rVV10 can be far narrower than a hybrid functional's, and we haven't tested it against measurement.", "With spin–orbit coupling a gap in r²SCAN+rVV10 is usually too narrow, so it needn't be nearer the real one than the gap without."], "values": {"net_doping_per_cm3": [1e+18, 1e+19, 1e+20, 1e+21], "seebeck_coefficient_microvolt_per_K": {"300 K": [696, 498, 302, 119], "600 K": [749, 551, 352, 151], "900 K": [770, 572, 373, 170]}, "seebeck_coefficient_with_scattering_by_density_of_states_microvolt_per_K": {"300 K": [629, 431, 237, 68], "600 K": [709, 510, 313, 118], "900 K": [744, 545, 347, 147]}, "seebeck_coefficient_by_axis_microvolt_per_K": {"best conducting": {"300 K": [704, 505, 310, 126], "600 K": [754, 555, 357, 154], "900 K": [771, 572, 374, 169]}, "second": {"300 K": [665, 467, 270, 79], "600 K": [718, 519, 321, 117], "900 K": [745, 547, 348, 146]}, "third": {"300 K": [685, 487, 291, 114], "600 K": [760, 562, 364, 170], "900 K": [805, 607, 409, 214]}}, "conductivity_over_relaxation_time_1e18_per_ohm_m_s": {"300 K": [0.0072, 0.072, 0.7, 5.9], "600 K": [0.0046, 0.046, 0.45, 3.9], "900 K": [0.0032, 0.032, 0.31, 2.7]}, "conductivity_over_relaxation_time_by_axis_1e18_per_ohm_m_s": {"best conducting": {"300 K": [0.017, 0.17, 1.6, 14], "600 K": [0.011, 0.11, 1.1, 9.6], "900 K": [0.0078, 0.077, 0.77, 6.7]}, "second": {"300 K": [0.0037, 0.037, 0.36, 2.4], "600 K": [0.0018, 0.018, 0.18, 1.3], "900 K": [0.0011, 0.011, 0.11, 0.87]}, "third": {"300 K": [0.0013, 0.012, 0.12, 0.94], "600 K": [0.00078, 0.0078, 0.077, 0.66], "900 K": [0.0006, 0.006, 0.059, 0.54]}}, "fermi_level_below_the_valence_band_top_eV": {"300 K": [-0.15, -0.09, -0.03, 0.05], "600 K": [-0.36, -0.24, -0.12, 0.01], "900 K": [-0.58, -0.41, -0.23, -0.03]}, "conductivity_mass_in_electron_masses": {"300 K": [3.9, 3.9, 4.0, 4.8], "600 K": [6.2, 6.2, 6.3, 7.3], "900 K": [8.9, 8.9, 9.1, 10]}, "seebeck_mass_in_electron_masses": {"300 K": [4.8, 4.8, 4.8, 4.5], "600 K": [3.6, 3.6, 3.6, 3.1], "900 K": [2.8, 2.8, 2.8, 2.4]}, "highest_power_factor_over_relaxation_time_1e10_W_per_m_K2_s": {"300 K": 9.6, "600 K": 9.6, "900 K": 8.1}, "doping_at_that_power_factor_per_cm3": {"300 K": 5e+20, "600 K": 6e+20, "900 K": 7e+20}, "seebeck_coefficient_at_that_power_factor_microvolt_per_K": {"300 K": 172, "600 K": 199, "900 K": 201}, "gap_of_these_bands_eV": 2.27}, "structure": {"cell": {"a": 5.465, "b": 6.027, "c": 7.703, "alpha": 85.43, "beta": 90.59, "gamma": 83.55}, "sites": [["U", "2i", 0.1363, 0.1539, 0.297], ["H", "2i", 0.0304, 0.647, 0.3149], ["H", "2i", 0.1453, 0.3984, 0.8478], ["H", "2i", 0.2955, 0.7498, 0.4993], ["C", "2i", 0.476, 0.1156, 0.9511], ["O", "2i", 0.0221, 0.467, 0.7601], ["O", "2i", 0.1151, 0.9165, 0.8276], ["O", "2i", 0.1251, 0.8038, 0.4651], ["O", "2i", 0.3282, 0.2576, 0.0205], ["O", "2i", 0.3797, 0.2402, 0.4232], ["O", "2i", 0.4165, 0.854, 0.189]], "relaxed_in": "r²SCAN+rVV10", "starting_structure": "a measured one from the Crystallography Open Database"}, "ground_state": {"method": "r²SCAN+rVV10", "program": "dft", "energy_above_hull_meV_per_atom": 43, "magnetic_order": "none"}, "notes_on_the_results": {"notes": ["The bands have a gap of 2.27 eV, against a gap of 2.46 eV without spin–orbit coupling. r²SCAN puts empty f bands too low and filled ones too high, so these results would be unreliable if the narrow f bands of U lay near a band edge, which this calculation doesn't tell.", "Within 0.3 eV of their top, the valence bands have maxima at the zone-boundary point k = (0.5, 0.5, 0.5) (one valley) and at the zone-boundary point k = (0.5, 0, −0.5) (one valley, 0.29 eV lower). Here k is in the reciprocal axes of the conventional cell. Valleys with a barrier of under 15 meV between them count as one."]}, "run_times": {"this_property": ["r²SCAN single point (22 atoms, 36 k-points): 12 s on 4 vCPUs (AMD EPYC).", "r²SCAN single point (22 atoms, 168 k-points): 15 s on 16 vCPUs (AMD EPYC).", "r²SCAN single point with band energies, 3 runs (22 atoms, 36 k-points): from 8 s (bands at 30 k-points) to 13 s (bands at 145 k-points) on 16 vCPUs (AMD EPYC), summing to 31 s.", "r²SCAN+SOC single point with band energies, 2 runs (22 atoms, 36 k-points): 55 s (bands at 85 k-points) and 90 s (bands at 202 k-points) on 16 vCPUs (Intel Xeon).", "BoltzTraP2, band interpolation and Boltzmann transport (22 atoms, 15 bands, 247 irreducible k-points): 6 s on 4 vCPUs (AMD EPYC).", "BoltzTraP2, band interpolation and search for valleys (22 atoms, 15 bands, 247 irreducible k-points): 2 s on 4 vCPUs (AMD EPYC).", "Together these used 52 vCPU-minutes."]}}